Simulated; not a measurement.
{"formula": "MgRu2O6", "space_group": "P321", "property": "magnetic ground state among collinear orders", "method": {"name": "r²SCAN", "program": "dft", "known_error": "On oxides and halides that come out as metals without a U in our tests, it told rightly whether a magnet has a net moment or is an antiferromagnet in 25 of 44, and gave moments to 32 of 38 that have no magnetic order. Its competing phases and elements may have used one too. Put on one zero, their energies agreed within 0.13 meV per atom in nine of ten, but about one magnetic run in fifty ended in another state."}, "notes": ["The moments are spins alone, and a site's is that within a sphere whose radius is about 0.4 of its atom's shortest bond. That holds only a third to three quarters of a 4d or 5d ion's spin.", "A label such as Ru1 counts that element's sites, in the structure's order.", "The polarisation is averaged over about 0.1 eV, and is negative since it favours the spin of the negative moments.", "Without a U, r²SCAN can turn an insulating oxide or halide with moments into a metal.", "r²SCAN can give a metal moments that are too large, or that the real one lacks, and can choose the wrong order."], "caution": "Some of these results are doubtful; see the notes after them.", "values": {"magnetic_order": "ferrimagnetic", "kind_of_order_is_decided_in_this_method": true, "net_moment_μB_per_formula_unit": 0.01, "magnetisation_T": 0.001, "site_moments_μB": {"Ru1": -1.18, "Ru2": 1.18, "O1": -0.07, "O2": 0.05}, "spin_polarisation_at_fermi_level_percent": -32, "list_of_orders": [{"order": "the ground state's order (spins opposed in all of the Ru1–Ru2 pairs at 3.58 Å and none of the Ru1–Ru1 pairs at 4.87 Å)", "energy_meV_per_magnetic_atom": 0}, {"order": "spins opposed in 7/9 of the Ru1–Ru2 pairs at 3.58 Å and 2/3 of the Ru1–Ru1 pairs at 4.87 Å", "energy_meV_per_magnetic_atom": 39}, {"order": "spins opposed in 2/3 of the Ru1–Ru2 pairs at 3.58 Å and 2/3 of the Ru1–Ru1 pairs at 4.87 Å", "energy_meV_per_magnetic_atom": 63}]}, "structure": {"cell": {"a": 8.559, "c": 4.312}, "sites": [["Mg", "1a", 0, 0, 0], ["Mg", "2d", "1/3", "2/3", 0.4974], ["Ru", "3e", 0.3438, 0, 0], ["Ru", "3f", 0.6775, 0, 0.5], ["O", "6g", 0.1029, 0.5583, 0.2504], ["O", "6g", 0.1107, 0.2307, 0.2436], ["O", "6g", 0.2157, 0.4357, 0.7435]], "relaxed_in": "r²SCAN", "starting_structure": "a calculated one from the Alexandria database"}, "ground_state": {"method": "r²SCAN", "program": "dft", "energy_above_hull_meV_per_atom": 52}, "notes_on_the_results": {"notes": ["By their coarse meshes of k-points, the list's energies can be several meV off.", "The crystal lies 52 meV per atom above another structure of this formula, one from OQMD in space group P4_2/mnm.", "Its opposed Ru moments are equal, as in an antiferromagnet, and it counts as ferrimagnetic only because no symmetry relates their sites. Spins are opposed in all of the Ru1–Ru2 pairs at 3.58 Å and in none of the Ru1–Ru1 pairs at 4.31 Å.", "This is the lowest state found from 16 collinear starts. The list's distances and energies, per Ru, are from rougher runs with fewer k-points, on the structure relaxed from parallel spins. Some spins of a parallel start turned over by themselves, so there is no relaxed parallel state to compare with. The list leaves out further states, from +67 up.", "The ground state leaves out spin–orbit coupling, which is strong on Ru, and can change or remove the moments, and with them the order and any gap."]}}